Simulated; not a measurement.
{"material": "amorphous TiO₂ on monolayer MoS₂", "family": "amorphous insulators on monolayer channels", "design": {"channel": "MoS2", "host": "Ti", "guest": null, "share": 0.2, "nitrogen": 0}, "what": "one periodic stack of amorphous TiO₂ and monolayer MoS₂, with two interfaces", "formula": "Mo12Ti38H8O80S24", "method": "A stack is periodic, with one perfect trigonal prismatic sheet of 12 formula units between the two faces of a film of the insulator. The film was melted and quenched alone by the learned potential PET-MAD, with every mass set to 25 u, and four hydrogens on each face, which extra anions balance (two H₂O in an oxide). Restraints kept it within 21 Å, the anions apart, and each hydrogen on an anion near its face. That potential, with D3's dispersion, laid the sheet on the film and set the stack's height. Then r²SCAN+rVV10 relaxed its atoms for up to about eight steps at Γ, and r²SCAN at one other k-point lined up the sheet and the film's middle by the potentials at their atoms. The insulator's edges are medians over 6 cells of the glass alone, which PET-MAD quenched and r²SCAN relaxed. They are from PBE0 with 1/ε∞ of exact exchange, in one snapshot of PET-MAD's zero-point and 300 K vibrations. The sheet is cut from the 2H crystal, as r²SCAN+rVV10 relaxes that. Its edges are the free sheet's in HSE06, each moved as spin–orbit coupling moves r²SCAN's. The code is our DFT code, but for the crystal, the spin–orbit shifts and the glass's ε∞, which are VASP's.", "check_against_measurements": {"summary": "This method failed its check, against 20 barriers for holes by photoemission on MoS₂ and WS₂ of one or more layers. A change of insulator was 1.31 eV off (root mean square), where 0.5 was allowed and predicting no change gives 1.28. The values were 1.0 eV off, and the worst, one each of TiO₂ and ZnO, 2.5 eV. Three changes of channel on silica were 0.95 eV off, against 0.57. Six conduction edges by internal photoemission were from 0.4 eV too low to 1.4 eV too high. These figures are from before hydrogen was tethered to the anions in the melt. The channel's gap, which the barrier for electrons subtracts, is unchecked, as are the density, the permittivity and the bonds.", "properties": {}}, "caveats": ["The barriers rest on the dipoles of the film's faces, which the potential and the assumed amount of hydrogen set, and the standard errors leave that out. The potential feels no long-range field, and nothing keeps a film unpolarised. So a stack's barriers are for the film's middle, between faces whose own can differ by 2 eV. An insulator that is grown on a sheet may meet it quite differently, and its screening of the sheet's gap isn't included.", "A stack has a gap if r²SCAN gives it over 0.3 eV at its one k-point. The others are averaged in, and the mean is unsound if they are the majority.", "By our own rule, a cell is partly crystallised if its cations' strongest Bragg peak is over half a perfect crystal's. Glassy ones have 0.15 to 0.4 of it, and some lie between.", "The hybrid's gaps of these glasses can miss those of real films by about 2 eV either way. Silica's is 9.9 eV against a measured 8.9 (Afanas'ev and Stesmans, 2000).", "The quick quench leaves defects in some films, such as molecules of water, or silicon with under four anions."], "against_photoemission": "In this design's mean, the barrier for holes is within 0.1 eV of one group's measured value. In this design's estimate for four sheets, against channels of more than one layer, the barrier for holes is 2.46 eV above one group's measured value. Those two groups' measurements conflict by about 2.5 eV, once the calculated change with thickness is allowed for.", "this_stack": {"electron_barrier_ev": 0.299, "hole_barrier_ev": 2.272, "r2scan_gap_at_one_k_point_ev": 1.539}, "mean_of_all_stacks": {"electron_barrier_ev": 0.47, "hole_barrier_ev": 2.103, "percent_with_a_gap": 100.0}, "partly_crystallised": false, "strongest_bragg_peak_of_the_cations": 0.344, "closest_pair_across_without_hydrogen": {"atoms": "S–O", "angstrom": 2.96}, "hydrogens_on_no_anion": 0, "oxygens_with_two_or_more_hydrogens": 1, "quench_ps": 13.8, "structure_from_learned_potential": {"lattice_angstrom": [[11.0, 0.0, 0.0], [-5.5, 9.526, 0.0], [0.0, 0.0, 23.391]], "sites_fractional": [["Mo", 0.165, 0.6562, 0.0688], ["S", 0.8322, 0.3223, 0.0025], ["S", 0.8317, 0.3236, 0.1355], ["Mo", 0.3322, 0.9889, 0.0684], ["S", 0.9982, 0.6559, 0.002], ["S", 0.998, 0.6563, 0.1348], ["Mo", 0.1658, 0.1572, 0.0691], ["S", 0.8311, 0.8226, 0.0021], ["S", 0.8324, 0.823, 0.1352], ["Mo", 0.3324, 0.4904, 0.0699], ["S", 0.9992, 0.1566, 0.0028], ["S", 0.9984, 0.156, 0.1357], ["Mo", 0.4983, 0.8218, 0.0691], ["S", 0.1659, 0.4892, 0.0029], ["S", 0.165, 0.4905, 0.1358], ["Mo", 0.4986, 0.3224, 0.069], ["S", 0.1661, 0.991, 0.0021], ["S", 0.166, 0.9902, 0.1346], ["Mo", 0.6647, 0.6569, 0.0689], ["S", 0.3318, 0.3249, 0.0035], ["S", 0.3324, 0.3233, 0.136], ["Mo", 0.8319, 0.9889, 0.0689], ["S", 0.4979, 0.6555, 0.0028], ["S", 0.4992, 0.657, 0.1358], ["Mo", 0.6657, 0.1552, 0.0692], ["S", 0.3325, 0.8222, 0.0022], ["S", 0.3316, 0.823, 0.1352], ["Mo", 0.832, 0.4896, 0.0685], ["S", 0.5006, 0.1555, 0.0031], ["S", 0.4978, 0.1537, 0.135], ["Mo", 0.9983, 0.8228, 0.0684], ["S", 0.6643, 0.4897, 0.0027], ["S", 0.6665, 0.4914, 0.1345], ["Mo", 0.9988, 0.3229, 0.0693], ["S", 0.6649, 0.9884, 0.0026], ["S", 0.6651, 0.9886, 0.1356], ["O", 0.8031, 0.6491, 0.3924], ["O", 0.4145, 0.8159, 0.4445], ["O", 0.7334, 0.5336, 0.6492], ["O", 0.9623, 0.9278, 0.4322], ["O", 0.5517, 0.3023, 0.2457], ["Ti", 0.7366, 0.2384, 0.7655], ["Ti", 0.5641, 0.3405, 0.8447], ["O", 0.4981, 0.5245, 0.5628], ["Ti", 0.454, 0.0765, 0.371], ["Ti", 0.0929, 0.0081, 0.7109], ["Ti", 0.8665, 0.9046, 0.6002], ["O", 0.76, 0.5716, 0.2821], ["Ti", 0.1902, 0.2141, 0.5098], ["O", 0.7436, 0.4647, 0.8759], ["Ti", 0.9421, 0.0139, 0.3583], ["O", 0.0147, 0.006, 0.5394], ["O", 0.1165, 0.0572, 0.3325], ["Ti", 0.1258, 0.3243, 0.718], ["O", 0.1017, 0.7334, 0.4728], ["O", 0.2714, 0.026, 0.6611], ["O", 0.5456, 0.5278, 0.8326], ["O", 0.7291, 0.7263, 0.587], ["O", 0.7481, 0.0775, 0.7593], ["O", 0.735, 0.873, 0.8119], ["Ti", 0.9027, 0.0377, 0.4877], ["O", 0.3128, 0.9568, 0.4197], ["Ti", 0.3624, 0.2252, 0.6417], ["O", 0.7443, 0.3045, 0.3374], ["O", 0.8919, 0.3944, 0.7971], ["Ti", 0.9519, 0.7584, 0.4381], ["O", 0.5837, 0.0186, 0.5272], ["Ti", 0.8002, 0.198, 0.3741], ["O", 0.0221, 0.4697, 0.5335], ["Ti", 0.0648, 0.6018, 0.6774], ["O", 0.9679, 0.6364, 0.728], ["O", 0.4922, 0.9512, 0.6339], ["O", 0.8543, 0.7138, 0.7985], ["O", 0.5507, 0.4898, 0.3416], ["O", 0.8489, 0.8617, 0.3169], ["Ti", 0.7902, 0.6226, 0.7228], ["O", 0.1715, 0.5578, 0.4375], ["O", 0.3437, 0.9907, 0.309], ["O", 0.7496, 0.9443, 0.6533], ["Ti", 0.1844, 0.482, 0.3631], ["O", 0.843, 0.682, 0.5006], ["O", 0.0465, 0.2571, 0.7913], ["Ti", 0.3538, 0.6516, 0.7087], ["O", 0.4391, 0.638, 0.6431], ["O", 0.3312, 0.484, 0.7454], ["O", 0.1117, 0.3637, 0.2878], ["O", 0.7628, 0.2069, 0.5926], ["O", 0.0351, 0.6951, 0.8566], ["Ti", 0.6827, 0.2273, 0.5112], ["O", 0.9737, 0.2376, 0.6719], ["O", 0.9761, 0.8881, 0.6546], ["O", 0.4987, 0.7937, 0.7447], ["O", 0.3033, 0.4262, 0.3826], ["O", 0.438, 0.259, 0.9012], ["O", 0.8454, 0.1299, 0.8777], ["O", 0.5242, 0.1608, 0.4664], ["O", 0.0479, 0.1911, 0.4477], ["Ti", 0.6633, 0.0136, 0.6013], ["O", 0.4706, 0.4123, 0.674], ["Ti", 0.7136, 0.6721, 0.3341], ["O", 0.5992, 0.0371, 0.377], ["O", 0.9283, 0.4491, 0.6369], ["O", 0.2749, 0.2328, 0.5797], ["O", 0.7878, 0.0044, 0.4187], ["Ti", 0.4803, 0.4543, 0.7572], ["Ti", 0.6912, 0.8929, 0.7401], ["O", 0.9474, 0.0026, 0.7476], ["Ti", 0.1346, 0.6618, 0.5377], ["O", 0.0854, 0.7785, 0.3701], ["O", 0.6909, 0.4686, 0.7636], ["O", 0.3055, 0.2217, 0.4572], ["Ti", 0.8987, 0.0447, 0.8241], ["O", 0.8225, 0.2549, 0.4605], ["O", 0.4828, 0.2538, 0.3635], ["Ti", 0.3058, 0.8954, 0.6292], ["O", 0.6935, 0.2683, 0.6959], ["Ti", 0.7125, 0.3576, 0.6259], ["O", 0.2019, 0.2073, 0.6982], ["Ti", 0.6419, 0.3929, 0.3092], ["Ti", 0.4187, 0.97, 0.4891], ["Ti", 0.5954, 0.8531, 0.4139], ["O", 0.6591, 0.6836, 0.7107], ["Ti", 0.8785, 0.5463, 0.8238], ["Ti", 0.5845, 0.5879, 0.6356], ["Ti", 0.2272, 0.7418, 0.4071], ["O", 0.1065, 0.7183, 0.6074], ["O", 0.9868, 0.2254, 0.5395], ["O", 0.1808, 0.4267, 0.6191], ["Ti", 0.0377, 0.3629, 0.4703], ["O", 0.0689, 0.8257, 0.2492], ["O", 0.8922, 0.1401, 0.3245], ["O", 0.2504, 0.6652, 0.3418], ["O", 0.6051, 0.2075, 0.8195], ["O", 0.5899, 0.751, 0.3573], ["O", 0.3003, 0.917, 0.5489], ["O", 0.9998, 0.3568, 0.3883], ["O", 0.5197, 0.237, 0.6142], ["O", 0.5573, 0.4761, 0.4575], ["O", 0.0018, 0.9816, 0.863], ["O", 0.4178, 0.2905, 0.7858], ["O", 0.1447, 0.9297, 0.7685], ["O", 0.138, 0.5081, 0.7186], ["Ti", 0.1534, 0.9162, 0.314], ["Ti", 0.4305, 0.3711, 0.4059], ["Ti", 0.3233, 0.5239, 0.5686], ["O", 0.2339, 0.4054, 0.5059], ["O", 0.7721, 0.9717, 0.5478], ["Ti", 0.0249, 0.8452, 0.8267], ["O", 0.7206, 0.3882, 0.5445], ["O", 0.3046, 0.6711, 0.5484], ["O", 0.2639, 0.7532, 0.6858], ["O", 0.6284, 0.7545, 0.473], ["Ti", 0.9844, 0.3249, 0.6034], ["Ti", 0.6552, 0.6251, 0.5058], ["H", 0.023, 0.2715, 0.297], ["H", 0.5661, 0.3584, 0.2118], ["H", 0.972, 0.7503, 0.2505], ["H", 0.1735, 0.3415, 0.2668], ["H", 0.6284, 0.6188, 0.8387], ["H", 0.0167, 0.3202, 0.8076], ["H", 0.7618, 0.1364, 0.8802], ["H", 0.3396, 0.2145, 0.892]]}, "structure_after_r2scan": {"lattice_angstrom": [[11.0, 0.0, 0.0], [-5.5, 9.526, 0.0], [0.0, 0.0, 23.391]], "sites_fractional": [["Mo", 0.1273, 0.611, 0.0687], ["S", 0.7937, 0.2774, 0.0015], ["S", 0.7943, 0.2782, 0.1353], ["Mo", 0.2939, 0.9436, 0.0686], ["S", 0.9613, 0.6111, 0.0017], ["S", 0.9602, 0.6106, 0.1351], ["Mo", 0.1268, 0.1109, 0.0686], ["S", 0.7943, 0.7778, 0.0013], ["S", 0.7945, 0.7779, 0.1353], ["Mo", 0.2942, 0.4447, 0.0687], ["S", 0.9609, 0.111, 0.0018], ["S", 0.9603, 0.1108, 0.1354], ["Mo", 0.4605, 0.7778, 0.0687], ["S", 0.1273, 0.4442, 0.0018], ["S", 0.1273, 0.4439, 0.1354], ["Mo", 0.46, 0.2766, 0.0685], ["S", 0.1277, 0.9445, 0.0016], ["S", 0.1274, 0.9449, 0.1348], ["Mo", 0.6274, 0.6121, 0.0683], ["S", 0.293, 0.2776, 0.0024], ["S", 0.2937, 0.2774, 0.1355], ["Mo", 0.7943, 0.9443, 0.0685], ["S", 0.4604, 0.6114, 0.0017], ["S", 0.461, 0.6116, 0.1354], ["Mo", 0.6275, 0.1108, 0.0689], ["S", 0.2938, 0.7773, 0.0017], ["S", 0.2938, 0.7775, 0.1356], ["Mo", 0.7945, 0.4443, 0.068], ["S", 0.4609, 0.1097, 0.0023], ["S", 0.46, 0.1095, 0.1354], ["Mo", 0.9607, 0.7775, 0.0684], ["S", 0.6264, 0.444, 0.0021], ["S", 0.6281, 0.4455, 0.1339], ["Mo", 0.9604, 0.2773, 0.0684], ["S", 0.6275, 0.9444, 0.0018], ["S", 0.6276, 0.9442, 0.1355], ["O", 0.8124, 0.6623, 0.3919], ["O", 0.4247, 0.8303, 0.4455], ["O", 0.7447, 0.5477, 0.6511], ["O", 0.9705, 0.9395, 0.4302], ["O", 0.5574, 0.2961, 0.2504], ["Ti", 0.7571, 0.2552, 0.7682], ["Ti", 0.5738, 0.3492, 0.8462], ["O", 0.5124, 0.5403, 0.5634], ["Ti", 0.4595, 0.0786, 0.3596], ["Ti", 0.1061, 0.0241, 0.7111], ["Ti", 0.8806, 0.9198, 0.5988], ["O", 0.7647, 0.577, 0.2826], ["Ti", 0.1988, 0.2243, 0.5125], ["O", 0.7508, 0.4811, 0.8774], ["Ti", 0.9449, 0.0184, 0.3546], ["O", 0.0312, 0.0212, 0.5372], ["O", 0.1161, 0.0528, 0.3283], ["Ti", 0.1413, 0.3429, 0.718], ["O", 0.1187, 0.7529, 0.473], ["O", 0.2873, 0.043, 0.6614], ["O", 0.5436, 0.5295, 0.8353], ["O", 0.7454, 0.7397, 0.5864], ["O", 0.7694, 0.0949, 0.7589], ["O", 0.7478, 0.8891, 0.8129], ["Ti", 0.9156, 0.0507, 0.4855], ["O", 0.3338, 0.9762, 0.4148], ["Ti", 0.3774, 0.2418, 0.6435], ["O", 0.7519, 0.3143, 0.3407], ["O", 0.9063, 0.415, 0.8001], ["Ti", 0.9637, 0.7716, 0.4372], ["O", 0.5991, 0.0348, 0.5245], ["Ti", 0.8096, 0.2067, 0.3758], ["O", 0.0319, 0.4816, 0.533], ["Ti", 0.0801, 0.6199, 0.6773], ["O", 0.9803, 0.653, 0.7275], ["O", 0.5064, 0.9659, 0.6318], ["O", 0.8669, 0.7308, 0.7992], ["O", 0.5572, 0.4944, 0.3431], ["O", 0.8431, 0.8673, 0.314], ["Ti", 0.8026, 0.6384, 0.7242], ["O", 0.1814, 0.5695, 0.4378], ["O", 0.3422, 0.9859, 0.3009], ["O", 0.7667, 0.9624, 0.6509], ["Ti", 0.1954, 0.4942, 0.3629], ["O", 0.8575, 0.6956, 0.5], ["O", 0.0609, 0.2731, 0.7915], ["Ti", 0.369, 0.6682, 0.7096], ["O", 0.4529, 0.653, 0.6437], ["O", 0.3438, 0.4986, 0.745], ["O", 0.1115, 0.386, 0.2874], ["O", 0.7754, 0.2212, 0.5938], ["O", 0.0451, 0.7151, 0.859], ["Ti", 0.6984, 0.2462, 0.5131], ["O", 0.9875, 0.2532, 0.6725], ["O", 0.9943, 0.9094, 0.6529], ["O", 0.5163, 0.8098, 0.7439], ["O", 0.3106, 0.4342, 0.3833], ["O", 0.4431, 0.2612, 0.9001], ["O", 0.858, 0.1486, 0.8767], ["O", 0.5359, 0.1889, 0.4742], ["O", 0.0593, 0.2056, 0.4481], ["Ti", 0.677, 0.0273, 0.5992], ["O", 0.484, 0.4301, 0.6751], ["Ti", 0.7161, 0.6778, 0.3341], ["O", 0.6065, 0.0461, 0.3769], ["O", 0.9442, 0.4667, 0.637], ["O", 0.2907, 0.2513, 0.5812], ["O", 0.7975, 0.0171, 0.4178], ["Ti", 0.4894, 0.4608, 0.7584], ["Ti", 0.7103, 0.9084, 0.7405], ["O", 0.9568, 0.0137, 0.7473], ["Ti", 0.1438, 0.6723, 0.5372], ["O", 0.0968, 0.7887, 0.3705], ["O", 0.698, 0.4855, 0.7653], ["O", 0.31, 0.2294, 0.458], ["Ti", 0.9114, 0.0641, 0.8241], ["O", 0.834, 0.2664, 0.4609], ["O", 0.4863, 0.2556, 0.3648], ["Ti", 0.3199, 0.9124, 0.6278], ["O", 0.7152, 0.2902, 0.6992], ["Ti", 0.7284, 0.374, 0.6281], ["O", 0.2158, 0.2233, 0.6992], ["Ti", 0.65, 0.3996, 0.3111], ["Ti", 0.4349, 0.9978, 0.4877], ["Ti", 0.603, 0.863, 0.4159], ["O", 0.6821, 0.71, 0.7089], ["Ti", 0.8889, 0.5648, 0.827], ["Ti", 0.6, 0.6061, 0.6359], ["Ti", 0.2425, 0.7555, 0.4078], ["O", 0.1227, 0.7361, 0.6065], ["O", 0.9999, 0.2383, 0.5406], ["O", 0.1939, 0.4422, 0.6197], ["Ti", 0.05, 0.3758, 0.4698], ["O", 0.052, 0.8056, 0.25], ["O", 0.9005, 0.1508, 0.3244], ["O", 0.2669, 0.6797, 0.343], ["O", 0.6224, 0.2223, 0.8206], ["O", 0.5915, 0.7552, 0.3607], ["O", 0.319, 0.943, 0.5484], ["O", 0.0107, 0.3687, 0.3886], ["O", 0.5358, 0.2543, 0.617], ["O", 0.5654, 0.4847, 0.4579], ["O", 0.0161, 0.0021, 0.862], ["O", 0.4289, 0.296, 0.7849], ["O", 0.1573, 0.943, 0.7674], ["O", 0.1497, 0.5235, 0.7188], ["Ti", 0.1517, 0.9114, 0.3095], ["Ti", 0.4364, 0.3752, 0.4072], ["Ti", 0.3358, 0.5383, 0.5686], ["O", 0.2444, 0.4183, 0.507], ["O", 0.7859, 0.9843, 0.5457], ["Ti", 0.0379, 0.8646, 0.8266], ["O", 0.739, 0.4078, 0.5471], ["O", 0.3154, 0.6851, 0.5488], ["O", 0.2791, 0.7687, 0.6848], ["O", 0.6403, 0.7655, 0.4745], ["Ti", 0.9977, 0.3393, 0.6041], ["Ti", 0.6673, 0.6347, 0.5056], ["H", 0.0284, 0.2899, 0.2944], ["H", 0.5772, 0.3411, 0.213], ["H", 0.9571, 0.7254, 0.2531], ["H", 0.1577, 0.3868, 0.2521], ["H", 0.6223, 0.6201, 0.8453], ["H", 0.0378, 0.3388, 0.8102], ["H", 0.7813, 0.1634, 0.8866], ["H", 0.3449, 0.2254, 0.892]]}, "definitions": "The barrier for holes is the channel's valence edge less the insulator's, and that for electrons is the insulator's conduction edge less the channel's. By our own rule, the glass's valence edge passes over one filled level for every 20 anions, which in oxides usually puts it 0.2 to 0.7 eV under the highest, and with nitrogen can put it further. Its conduction edge passes over up to as many empty levels that are spread over fewer than ten atoms.", "run_times": ["r²SCAN and HSE06 on the channel in our DFT code, 2 runs (3 to 12 atoms): 8 to 30 s each on 16 vCPUs (AMD EPYC, Intel Xeon).", "melt, quench and vibrations of the glass with PET-MAD, 6 runs (105 atoms): 1,273 to 3,228 s each on 4 vCPUs (AMD EPYC, Intel Xeon).", "r²SCAN relaxation of the glass in our DFT code, 6 runs (105 atoms): 143 to 1,404 s each on 16 vCPUs (AMD EPYC, Intel Xeon).", "levels of the glass in our DFT code, once with HSE06 and twice with dielectric-dependent PBE0, 6 runs (105 atoms): 282 to 732 s each on 16 vCPUs (AMD EPYC).", "melt and quench of the film with PET-MAD, 16 runs (126 atoms): 887 to 2,590 s each on 4 vCPUs (AMD EPYC, Intel Xeon).", "relaxation of the sheet on the film with PET-MAD and D3, 16 runs (162 atoms): 304 to 731 s each on 4 vCPUs (AMD EPYC, Intel Xeon).", "r²SCAN+rVV10 relaxation of the stack in our DFT code, 16 runs (162 atoms): 61 to 125 s each on 16 vCPUs (AMD EPYC, Intel Xeon)."]}